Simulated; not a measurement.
{"formula": "Ti2AuAl2", "space_group": "P4/mbm", "property": "orbital make-up of the electronic states", "method": {"name": "r²SCAN, with Löwdin's projections of the states", "program": "our DFT code", "known_error": "In our tests on 61 crystals, our DFT code and VASP agreed within 0.05 eV on a centre and 1 point on a share nine times in ten, but another choice of orbitals often changes a share by 10 to 60% of itself, and typically moves a centre by 0.1 eV, or by 0.3 for an early metal's d and 0.7 for a metal's p."}, "notes": ["Our DFT code projects the states on free atoms' orbitals, made orthogonal by Löwdin's method, and our own script averages over energy, so counts and shares are approximate.", "A shell's centre is the mean energy of the middle 80% of its filled states, over all its element's atoms, and its marks are the means around their 10% and 90% points. Its count includes its share of the bonds, so a formally empty shell has one too.", "Energies are from the Fermi level, and states are counted down to −12 eV, or −17 for Ti 3d and Al 3p. A shell may have gaps between its marks, so its centre is a mean and needn't be a level. Weight in a distant band can pull a mark far out, and the centre too.", "Densities of states are of both spins, and are converged to about 5%, except beside narrow peaks and in dips. Those at the Fermi level are averaged over about 0.1 eV, so beside a steep edge they take in its tail.", "The rest of the states lies in shells that aren't named, such as most elements' outer s, or in no orbital, as between the atoms. Most metals' empty p shells aren't projected on, so their neighbours' counts and shares take in part of that weight.", "These states are calculated without spin–orbit coupling, which would split Au 5d."], "values": {"filled_shells": {"Ti 3d": {"electrons_per_atom": 2.9, "centre_eV": -1.44, "lower_mark_eV": -4.5, "upper_mark_eV": -0.3}, "Au 5d": {"electrons_per_atom": 9.5, "centre_eV": -5.73, "lower_mark_eV": -6.9, "upper_mark_eV": -4.3}, "Al 3p": {"electrons_per_atom": 2.5, "centre_eV": -3.23, "lower_mark_eV": -7.1, "upper_mark_eV": -1.0}}, "states_at_the_fermi_level_per_eV_per_atom": 0.34, "mean_states_per_eV_per_atom_in_ranges_from_the_fermi_level": {"−1.5 to 0 eV": 0.69, "−0.3 to 0 eV": 0.47, "0 to 0.3 eV": 0.42, "0 to 1.5 eV": 1.0}, "shares_at_the_fermi_level_percent": {"Ti 3d": 77, "Al 3p": 13, "Au 5d": 3, "the rest": 7}, "states_at_the_fermi_level_per_eV_per_atom_of_its_element": {"Ti 3d": 0.64, "Au 5d": 0.054, "Al 3p": 0.11}}, "structure": {"cell": {"a": 6.422, "c": 4.026}, "sites": [["Ti", "4g", 0.1581, 0.6581, 0], ["Au", "2b", 0, 0, 0.5], ["Al", "4h", 0.361, 0.861, 0.5]], "relaxed_in": "r²SCAN", "starting_structure": "a calculated one from the Alexandria database"}, "ground_state": {"method": "r²SCAN", "program": "our DFT code", "energy_above_hull_meV_per_atom": 75, "magnetic_order": "none"}, "notes_on_the_results": {"notes": ["Within 1.5 eV of the Fermi level the density of states, per eV and atom and averaged over about 0.1 eV, is highest (1.78) at +1.25 eV. It stays above half of that from +0.88 to +1.48 eV. Within 1.5 eV of the Fermi level it is lowest (0.34) at the Fermi level."]}, "run_times": {"this_property": ["Our DFT code, r²SCAN single point with density of states (10 atoms, 324 k-points, 1,600-point k-mesh for the density of states): 14 s on 16 vCPUs (AMD EPYC)."]}}